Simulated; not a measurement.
{"formula": "HfSiSe", "space_group": "P4/nmm", "property": "relaxed structure and formation energy", "method": {"name": "r²SCAN+rVV10", "program": "dft", "known_error": "On layered crystals in our tests, it missed measured formation enthalpies by 0.08 eV per atom and volumes by 1.9% on average. Its competing phases and elements may have used any of our builds. Put on one zero, their energies agreed within 0.13 meV per atom in nine of ten, but about one magnetic run in fifty ended in another state."}, "notes": ["A learned potential took the relaxation's first steps, and DFT finished it. No distortion of lower symmetry was looked for, except any that an order of spins or orbitals brings, so the crystal may be unstable against one.", "The values with spin–orbit coupling rest on a further run, with no atom moved. All the others leave it out.", "The hull is built from a list of measured and predicted phases of these elements, in the same method. Most of those were relaxed by a learned potential and then loosely by DFT, which in a few left the potential's cell as it was.", "In our tests the cohesive energies of 22 transition metals missed by 0.4 eV per atom on average, and a compound carries its elements' errors in proportion.", "The states at the Fermi level are averaged over about 0.1 eV.", "The formation energy is relative to hcp Hf, diamond Si and trigonal Se.", "Our list of phases has no other structure of this formula, so none was compared."], "values": {"formation_energy_eV_per_atom": -1.13, "energy_above_hull_meV_per_atom": 0, "cohesive_energy_eV_per_atom": 5.87, "band_gap_eV": 0.0, "states_at_fermi_level_per_eV_per_atom": 0.1, "unenhanced_sommerfeld_coefficient_mJ_per_K2_per_mol_of_atoms": 0.24, "density_g_per_cm3": 8.79, "volume_Å3_per_atom": 17.98, "magnetic_order": "none", "formation_energy_with_spin_orbit_eV_per_atom": -1.126, "band_gap_with_spin_orbit_eV": 0.0, "states_at_fermi_level_with_spin_orbit_per_eV_per_atom": 0.09, "dimensions_of_bonding": 3, "is_polar": false, "nearest_neighbours_Å": {"Si–Si": 2.54, "Hf–Se": 2.74}, "neighbours": {"Hf": "5 Se (4 at 2.74 and 1 at 3.13 Å), 4 Si at 2.77 Å and 4 Hf at 3.59 Å", "Si": "4 Si at 2.54 Å and 4 Hf at 2.77 Å", "Se": "5 Hf (4 at 2.74 and 1 at 3.13 Å)"}, "lowest_mixture_of_other_formulas": [{"formula": "HfSe2", "space_group": "P-3m1", "share_of_atoms": 0.5, "formation_energy_eV_per_atom": -1.545, "structure_is_from": "the Materials Project"}, {"formula": "HfSi2", "space_group": "Cmcm", "share_of_atoms": 0.5, "formation_energy_eV_per_atom": -0.59, "structure_is_from": "the Materials Project"}], "energy_above_that_mixture_meV_per_atom": -63}, "measured": ["Measured at an unlisted temperature: a = 3.630 Å and c = 8.320 Å (Onken et al., Zeitschrift für anorganische und allgemeine Chemie 333, 267, 1964; COD 1538433). The relaxed volume is 1.6% smaller. In the measured cell, the relaxed fractional coordinates put every atom within 0.09 Å of its measured place.", "Measured: density 8.65 g/cm³ (tetragonal, X-ray density).", "Measured: volume 18.27 Å³/atom (diffraction)."], "structure": {"origin_choice": 2, "cell": {"a": 3.587, "c": 8.388}, "sites": [["Hf", "2c", 0.25, 0.25, 0.2522], ["Si", "2a", 0.75, 0.25, 0], ["Se", "2c", 0.25, 0.25, 0.6248]], "relaxed_in": "r²SCAN+rVV10", "before_relaxation": {"source": "a measured one from the Crystallography Open Database", "space_group": "P4/nmm", "origin_choice": 2, "cell": {"a": 3.63, "c": 8.32}, "sites": [["Hf", "2c", 0.25, 0.25, 0.259], ["Si", "2a", 0.75, 0.25, 0], ["Se", "2c", 0.25, 0.25, 0.615]]}}, "notes_on_the_results": {"notes": ["Through its 5 Se, Hf shares edges with 8 Hf, and corners with 4 Hf (Hf–Se–Hf 136°). That count leaves out Si.", "The relaxed crystal is itself among the listed phases, one from the Materials Project, and the Materials Project or the COD lists a sample in its space group.", "No lower state came from starting with parallel spins.", "It has no gap, as the valence and conduction bands overlap, by at least 0.40 eV.", "With spin–orbit coupling it has no gap, as the valence and conduction bands overlap by at least 0.37 eV. Without it there is none, as they overlap by at least 0.40 eV. The two overlaps come from different k-points, so a change in them needn't all be the coupling's."]}, "run_times": {"relaxation_and_ground_state": ["r²SCAN+rVV10 single point, 6 runs (6 atoms): from 5 s (100 k-points, spin-polarised) to 14 s (294 k-points, spin-polarised, light settings) on 4 vCPUs, summing to 54 s.", "r²SCAN+rVV10 relaxation, 2 runs (6 atoms): 8 s (192 k-points, 6 steps) and 20 s (784 k-points, 7 steps) on 4 vCPUs (Intel Xeon 6975P-C).", "r²SCAN+rVV10 single point with band energies (6 atoms, 384 k-points, bands at 205 k-points): 3 s on one H100 GPU.", "r²SCAN+rVV10 single point with band energies, 3 runs (6 atoms, 384 k-points): from 4 s (bands at 17 k-points) to 60 s (bands at 615 k-points) on 4 vCPUs, summing to 71 s.", "r²SCAN+rVV10 single point with density of states (6 atoms, 216 k-points, 1,728-point k-mesh for the density of states): 16 s on 4 vCPUs (Intel Xeon 6975P-C).", "r²SCAN+rVV10+SOC single point with density of states (6 atoms, 216 k-points, 1,728-point k-mesh for the density of states): 1.9 min on 4 vCPUs (AMD EPYC 9R45).", "r²SCAN+rVV10+SOC single point with band energies (6 atoms, 216 k-points, bands at 12 k-points): 21 s on 4 vCPUs (Intel Xeon 6975P-C).", "Together these used 20 vCPU-minutes and 3 s of an H100."]}}